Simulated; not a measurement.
{"formula": "SrCaYRuO6", "space_group": "Pc", "property": "surface energy and band edges", "of": {"face": "(0 0 1)", "terminations": ["2 O, with YRu at 0.41 Å beneath it as cut", "O, with SrCa at 0.14 Å beneath it as cut"]}, "method": {"name": "r²SCAN on a slab", "program": "dft"}, "notes": ["The cut breaks 9.1 Ca–O (2.40 to 2.89 Å), 9.1 Sr–O (2.49 to 2.86 Å), 3.0 Ru–O (1.97 Å) and 3.0 Y–O (2.22 Å) bonds per nm², for the two new faces together.", "The slab's two sides differ, so its energy and stress are their means, and any pair of numbers is in the order of the terminations.", "The slab is bare and stoichiometric. A learned potential (PET-OMat) chose its cut.", "The remaining notes are on the crystal's structure and ground state.", "r²SCAN can choose the wrong magnetic order, or give one to a crystal that really has none."], "caution": "Some of these results are doubtful; see the notes after them.", "values": {"mean_surface_energy_J_per_m2": null, "ionisation_energy_eV": null, "electron_affinity_eV": null}, "structure": {"cell": {"a": 5.656, "b": 5.798, "c": 9.804, "beta": 124.66}, "sites": [["Sr", "2a", 0, 0.21, 0], ["Ca", "2a", 0.4732, 0.3051, 0.5002], ["Y", "2a", 0.7402, 0.2457, 0.2508], ["Ru", "2a", 0.2392, 0.251, 0.7491], ["O", "2a", 0.014, 0.4519, 0.7938], ["O", "2a", 0.1139, 0.031, 0.3035], ["O", "2a", 0.3864, 0.4794, 0.1994], ["O", "2a", 0.4707, 0.0652, 0.6989], ["O", "2a", 0.5531, 0.2866, 0.9822], ["O", "2a", 0.9033, 0.2246, 0.5179]], "relaxed_in": "r²SCAN", "starting_structure": "a calculated one from the Materials Project", "slab": {"atoms": 120, "thickness_A": 24.2, "surface_cell": {"a": 8.1, "b": 8.1, "gamma": 91.4}}}, "ground_state": {"method": "r²SCAN", "program": "dft", "energy_above_hull_meV_per_atom": 17, "magnetic_order": "antiferromagnetic"}, "notes_on_the_results": {"notes": ["As cut, the slab has an electric field inside, from a polar cut or from charge that passes between its sides, and it wasn't relaxed. Another termination of this face needn't have one. Such a field tilts a slab's levels, and makes its energy depend on its thickness. So its figures are unreliable, and none is given as a value.", "The remaining notes are on the crystal's structure and ground state.", "In rougher runs, whose k-points may differ, another magnetic order lies only 0.8 meV per Ru above the one that is given, and has a gap in r²SCAN that is about 0.3 eV narrower.", "Without a U, the gap in r²SCAN of a compound with moments on an open d shell can be several times too narrow.", "The ground state leaves out spin–orbit coupling, which is strong on Ru, and can change or remove the moments, and with them the order and any gap."], "on_the_method": {"known_error": "None applies, since it gives no value."}}, "run_times": {"this_property": ["The learned potential PET-OMat, first guess at the structure, which DFT may not use (40 atoms): 12 s on 4 vCPUs (Intel Xeon).", "The learned potential PET-OMat, screening and relaxations of candidate slabs, 8 runs: from 11 s (at most 96 atoms) to 9.5 min (at most 200 atoms, 9 faces) on 16 vCPUs, summing to 28 min.", "r²SCAN single point, 20 runs (spin-polarised): from 25 s (40 atoms, 3×3×3 k-mesh) to 17 min (200 atoms, 6 k-points, cell with vacuum) on 16 vCPUs, summing to 79 min.", "r²SCAN single point, 2 runs (200 atoms, 30 k-points, spin-polarised, cell with vacuum): 12 to 23 min each on 32 vCPUs.", "r²SCAN relaxation in a fixed cell (80 atoms, 4 k-points, spin-polarised, cell with vacuum, 7 steps): 78 s on 16 vCPUs (AMD EPYC).", "r²SCAN single point (80 atoms, 9 k-points, spin-polarised, cell with vacuum): 2.4 min on 16 vCPUs (Intel Xeon).", "r²SCAN single point, 2 runs (40 atoms, 45 k-points, spin-polarised): 98 s to 2.2 min each on 4 vCPUs (Intel Xeon 6975P-C).", "r²SCAN relaxation in a fixed cell, 5 runs (spin-polarised, cell with vacuum): from 1.9 min (80 atoms, 4 k-points, 7 steps) to 14 min (200 atoms, 6 k-points, 7 steps) on 16 vCPUs (AMD EPYC), summing to 27 min.", "r²SCAN single point with band energies, 4 runs (spin-polarised): from 13 s (40 atoms, 16 k-points, bands at 1 k-point) to 20 min (200 atoms, 9 k-points, bands at 14 k-points, cell with vacuum) on 16 vCPUs (AMD EPYC), summing to 31 min.", "HSE06 single point with band energies (40 atoms, 16 k-points, bands at 4 k-points, spin-polarised): 77 s on 32 vCPUs (AMD EPYC).", "HSE06 single point, 3 runs (4 k-points, spin-polarised, cell with vacuum): from 5.1 min (80 atoms) to 13 min (120 atoms) on 16 vCPUs (AMD EPYC), summing to 24 min.", "Together these used 70 vCPU-hours.", "These runs were for 9 cuts of its faces together."]}}